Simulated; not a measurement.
{"formula": "Bi2(AsO5)(OH)", "space_group": "Cm", "property": "band gap", "method": {"name": "HSE06, without phonons or spin–orbit coupling, but for the values that name the coupling", "program": "dft", "known_error": "In our tests on 56 compounds of Tl, Pb or Bi, HSE06 without spin–orbit coupling missed the measured gap by 0.5 eV on average, and was usually too wide."}, "notes": ["The change that spin–orbit coupling makes to the gap is from HSE06 made self-consistent with it.", "In our tests on 16 gaps under 4 eV, HSE06 with the coupling was 0.2 eV narrower than measured on average, and it can be 1 eV narrower in an ionic crystal.", "Coordinates of k are in the reciprocal axes of the conventional cell."], "structure": {"cell": {"a": 7.686, "b": 7.456, "c": 5.688, "beta": 128.76}, "sites": [["Bi", "4b", 0, 0.2432, 0], ["H", "2a", 0.0125, 0, 0.5973], ["As", "2a", 0.4246, 0, 0.4011], ["O", "2a", 0.0944, 0, 0.813], ["O", "2a", 0.1499, 0, 0.3137], ["O", "2a", 0.6066, 0, 0.787], ["O", "2a", 0.5994, 0, 0.2958], ["O", "4b", 0.3675, 0.2335, 0.2944]], "relaxed_in": "r²SCAN", "starting_structure": "a calculated one from the Alexandria database"}, "values": {"band_gap_eV": 3.43, "gap_type": "indirect", "valence_top_at": "zone-boundary point k = (0, 1, 0)", "conduction_bottom_at": "zone-boundary point k = (0, 0, 0.5)", "least_direct_gap_eV": 4.17, "least_direct_gap_at": "zone-boundary point k = (0, 0, 0.5)", "band_gap_with_spin_orbit_eV": 3.07, "least_direct_gap_with_spin_orbit_eV": 3.85}, "ground_state": {"method": "r²SCAN", "program": "dft", "energy_above_hull_meV_per_atom": 57, "band_gap_eV": 2.75, "band_gap_with_spin_orbit_eV": 2.4, "magnetic_order": "none"}, "run_times": {"this_property": ["HSE06 single point with band energies, 2 runs (10 atoms): 16 s (75 k-points, bands at 5 k-points) and 17 s (3×3×3 k-mesh, bands at 4 k-points) on 16 vCPUs (Intel Xeon).", "HSE06+SOC single point with band energies (10 atoms, 3×3×3 k-mesh, bands at 4 k-points): 53 s on 16 vCPUs (Intel Xeon).", "Together these used 23 vCPU-minutes."]}}